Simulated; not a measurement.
{"formula": "Ag4Te2S", "space_group": "C2/m", "property": "orbital make-up of the electronic states", "method": {"name": "r²SCAN, with Löwdin's projections of the states", "program": "our DFT code", "known_error": "In our tests on 61 crystals, our DFT code and VASP agreed within 0.05 eV on a centre and 1 point on a share nine times in ten, but another choice of orbitals often changes a share by 10 to 60% of itself, and typically moves a centre by 0.1 eV, or by 0.3 for an early metal's d and 0.7 for a metal's p."}, "notes": ["Our DFT code projects the states on free atoms' orbitals, made orthogonal by Löwdin's method, and our own script averages over energy, so counts and shares are approximate.", "A shell's centre is the mean energy of the middle 80% of its filled states, over all its element's atoms, and its marks are the means around their 10% and 90% points. Its count includes its share of the bonds, so a formally empty shell has one too.", "Energies are from the Fermi level, and states are counted down to −12 eV, or −17 for Te 5s, Te 5p and S 3p. A shell may have gaps between its marks, so its centre is a mean and needn't be a level. Weight in a distant band can pull a mark far out, and the centre too.", "Densities of states are of both spins, and are converged to about 5%, except beside narrow peaks and in dips. Those at the Fermi level are averaged over about 0.1 eV, so beside a steep edge they take in its tail.", "The rest of the states lies in shells that aren't named, such as most elements' outer s, or in no orbital, as between the atoms. Most metals' empty p shells aren't projected on, so their neighbours' counts and shares take in part of that weight.", "These states are calculated without spin–orbit coupling, which would split Te 5p.", "The remaining notes are on the crystal's structure and ground state.", "r²SCAN puts Cu's and Ag's filled d levels too high, so such a compound's gap is typically 0.6 to 1.1 eV too narrow, and can close."], "structure": {"cell": {"a": 12.354, "b": 4.41, "c": 7.19, "beta": 123.67}, "sites": [["Ag", "4i", 0.1596, 0, 0.876], ["Ag", "4i", 0.3627, 0, 0.7986], ["Te", "4i", 0.3609, 0, 0.3931], ["S", "2a", 0, 0, 0]], "relaxed_in": "r²SCAN", "starting_structure": "a calculated one from the Alexandria database"}, "values": {"filled_shells": {"Ag 4d": {"electrons_per_atom": 9.8, "centre_eV": -4.44, "lower_mark_eV": -5.6, "upper_mark_eV": -3.0}, "Te 5s": {"electrons_per_atom": 1.9, "centre_eV": -11.83, "lower_mark_eV": -12.8, "upper_mark_eV": -7.3}, "Te 5p": {"electrons_per_atom": 4.4, "centre_eV": -3.39, "lower_mark_eV": -5.9, "upper_mark_eV": -0.9}, "S 3p": {"electrons_per_atom": 5.0, "centre_eV": -3.32, "lower_mark_eV": -6.0, "upper_mark_eV": -1.0}}, "states_at_the_fermi_level_per_eV_per_atom": 0.16, "mean_states_per_eV_per_atom_in_ranges_from_the_fermi_level": {"−1.5 to 0 eV": 0.41, "−0.3 to 0 eV": 0.12, "0 to 0.3 eV": 0.19, "0 to 1.5 eV": 0.19}, "shares_at_the_fermi_level_percent": {"Te 5p": 60, "Ag 4d": 13, "S 3p": 11, "Te 5s": 3, "the rest": 13}, "states_at_the_fermi_level_per_eV_per_atom_of_its_element": {"Ag 4d": 0.038, "Te 5s": 0.015, "Te 5p": 0.34, "S 3p": 0.12}}, "ground_state": {"method": "r²SCAN", "program": "our DFT code", "energy_above_hull_meV_per_atom": 47, "magnetic_order": "none"}, "notes_on_the_results": {"notes": ["Within 1.5 eV of the Fermi level the density of states, per eV and atom and averaged over about 0.1 eV, is highest (0.71) at −1.30 eV. Within 1.5 eV of the Fermi level it is lowest (0.12) at −0.20 eV."]}, "run_times": {"this_property": ["Our DFT code, r²SCAN single point with density of states (7 atoms, 10×10×10 k-mesh, 18×18×18 k-mesh for the density of states): 67 s on 16 vCPUs (AMD EPYC)."]}}